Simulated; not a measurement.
{"formula": "CaRh2Ga5", "space_group": "Immm", "property": "optical response and colour of a metal", "method": {"name": "r²SCAN", "program": "dft", "known_error": "In our tests on 21 metals, its reflectance near 633 nm missed the measured one by 4 percentage points in the median, but by 19 to 28 in copper, TiN and AuAl₂, and in an earlier test by 38 in VN."}, "notes": ["The spectrum is that of independent particles, without local fields or spin–orbit coupling. The free electrons' damping isn't calculated, but taken as 0.1 eV. The transitions between bands are smeared by 0.1 eV, and their lifetimes, which would smooth peaks and dips, are left out.", "A reflectance is a flat surface's at normal incidence, and the colour is that of its mirror reflection in daylight. They and ε are means over polarisations. The film is free-standing and has that mean ε, and the sunlight is AM1.5G. The sphere is far smaller than the wavelength, and a value for a range is a mean over photon energy.", "The lowest plasmon is taken as the first energy at which ε₁ rises through zero with an ε₂ under 2, or under 5 if that zero is sharp. The strongest peak of energy loss can lie far higher. Over 8 eV ε₁ often grazes zero, so the plasmon can be many eV wide, and another zero could have counted. Its energy hasn't been tested against measurement."], "values": {"unscreened_plasma_energy_of_free_electrons_eV": 4.76, "least_unscreened_plasma_energy_over_polarisations_eV": 4.19, "polarisation_of_plasmon_and_onset": "along a", "lowest_plasmon_eV": 14.34, "interband_onset_eV": null, "reflectance_percent": {"450 nm": 57, "550 nm": 60, "633 nm": 60, "650 nm": 59}, "permittivity_at_633_nm": {"ε1": -5.8, "ε2": 21}, "interband_ε2": {"0.5 eV": 52, "0.75 eV": 42, "1 eV": 42, "1.25 eV": 31, "1.5 eV": 24, "2 eV": 20, "3 eV": 8.7, "5 eV": 8.0}, "plasmonic_quality_−ε1/ε2_at_633_nm": 0.28, "colour_CIELAB": {"L*": 82, "a*": -2, "b*": 3, "C*": 4}, "sunlight_absorbed_by_an_opaque_piece_percent": 37, "daylight_through_a_10_nm_film_percent": 24, "width_of_hyperbolic_range_eV": 0.0, "absorption_of_a_small_sphere_in_water_um2_per_um3": {"400 to 700 nm": 20, "700 to 1350 nm": 5.3}, "mean_interband_ε2_from_800_to_2500_nm": 37}, "structure": {"cell": {"a": 3.869, "b": 7.141, "c": 10.226}, "sites": [["Ca", "2a", 0, 0, 0], ["Rh", "4j", 0.5, 0, 0.2649], ["Ga", "2d", 0.5, 0, 0.5], ["Ga", "8l", 0, 0.2001, 0.3553]], "relaxed_in": "r²SCAN", "starting_structure": "a calculated one from the Alexandria database"}, "ground_state": {"method": "r²SCAN", "program": "dft", "energy_above_hull_meV_per_atom": 80, "magnetic_order": "none"}, "notes_on_the_results": {"notes": ["The free electrons' plasma energy is 4.76 eV (5.6 along a, 4.2 along b and 4.4 along c). The plasmon is given for light polarised along a, where the crystal conducts best. That polarisation's ε₁ first rises through zero at 3.40 eV, but with an ε₂ of 6.9 that is too damped to count as a plasmon. The lowest zero that is sharp, or has little loss, is the plasmon at 14.34 eV.", "For light polarised along a, the ε₂ of the transitions between bands is already over 1 at 0.3 eV, the lowest energy that is looked at, so no onset is given. A clear window, in which it stays under 1 just above the plasmon, is looked for only where the plasmon lies under 5 eV.", "At 633 nm, by axis, ε is −6.1 + 19i along a, −13 + 24i along b and 2.2 + 19i along c. Depending on the polarisation, it reflects 60% along a, 69% along b and 51% along c, a contrast of 18 points.", "The absorption of a small sphere of it in water has no strong, clear peak between 0.5 and 5 eV, but rises to 65 μm² per μm³ by 5 eV. The sphere's plasmon needs ε₁ near −3.5 and a small ε₂.", "From 3.41 eV to 4.21 eV, ε₁ is negative for one polarisation and positive for another, and that is the widest of several such stretches. But to count as hyperbolic it has to be larger in size than ε₂ in both, and no such range is 0.05 eV wide. Within that stretch it comes nearest at 3.52 eV, where ε is 1.2 + 7.1i along a, −0.76 + 8.9i along b and −0.51 + 9.3i along c."]}, "run_times": {"this_property": ["r²SCAN single point with independent-particle optics (8 atoms, 540 k-points, 270-point k-mesh for the optics, 114 bands, k·p interpolation between the k-points): 62 s on 4 vCPUs (AMD EPYC)."]}}